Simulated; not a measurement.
{"fragment": "Ni(CO)3", "formula": "NiC3O3", "covered_by": "Si*, 18 in the cell, or 15.6 a nm²", "face": "NiSi₂(111)", "about": "Part of a network of reactions for the thermal atomic layer deposition of NiSi2 on itself. The slab was cut from the crystal at rev-vdW-DF2's lattice (a = 5.437 Å), and is 10.9 Å thick, with its lowest 50% of atoms held and Si outermost. In rev-vdW-DF2 it had the lowest surface energy of 18 endings of 9 low-index faces that aren't polar, each in its smallest cell, at chemical potentials midway between those of the film's equilibria with its two neighbouring solids. In rev-vdW-DF2's tests of this slab with Cl, CO and an adatom, a finer k-mesh than the energies' moved an energy of adsorption by up to 0.02 eV (2.5%), a wider cell (where the site was the same) by 0.009 eV (1.1%), and more held layers by 0.01 eV (1.2%), where the percentages are of those energies' mean size.", "method": "Plane-wave PAW DFT in our DFT code. rev-vdW-DF2 made the structures and vibrations, from starts that learned potentials proposed, and r²SCAN+rVV10, optB88-vdW and RPBE are single points on those structures. optB88-vdW is close kin to rev-vdW-DF2, so their agreement shows little. RPBE has no dispersion, so it binds large fragments too weakly, to the slab and to each other. A star marks what is adsorbed. Energies are electronic, with no zero-point energy unless they say so. PET-MAD ran with D3 dispersion. The slab is Ni36Si72, with its lowest 54 atoms held, in a cell of 1.15 nm² by 30 Å, with a dipole correction. Its k-mesh is 2×2 shifted for structures and 3×3 shifted for energies, which are extrapolated from a Gaussian smearing of 0.2 eV. Each energy had a search for lower electronic states. rev-vdW-DF2's also tested for a magnet, and the other methods have spin only where it found one. In a bond or a structure the slab's atoms are marked (s) and the layer's (l), and z is from the slab's highest atom under the layer alone. Atoms count as bonded within 1.22 times the sum of their covalent radii plus 0.1 Å, and hollows of different stacking aren't told apart. Wavenumbers are with the slab held still, so by the reduced mass the stretch of a bond to one of its atoms is too low, by up to about half where that atom is much the lighter. The layer is held still too, so the stretch of a heavy atom's bond to one of its light atoms can be several times too low. The layer serves as the surface. Its atoms stay near their places in the lowest arrangement found in which all touch the slab, and none of the slab's moves by over about 1.8 Å. Each energy is taken against that layer alone. Whatever the equation names is added to the whole layer. Whether such a layer would form, or last at a process's temperature, isn't tested here.", "the_layer_alone_in_rev-vdW-DF2": {"copies_by_their_bonds": {"Si to 1 Ni and 3 Si": 9, "Si to 1 Si": 9}, "contacts_of_bonding_length_between_copies": {"Si–Si": 27}}, "known_errors": ["Against 9 binding energies of H, O and small molecules on Ru, Rh and Ir, derived from measurements, the mean absolute error was 0.33 eV (29% of the mean size) in rev-vdW-DF2, 0.49 (43%) in r²SCAN+rVV10, 0.33 (29%) in optB88-vdW and 0.29 (25%) in RPBE. In rev-vdW-DF2, all of them were too strong. RPBE's error is mostly that of NH₃ and two alkanes, which it binds too weakly or not at all. In rev-vdW-DF2, 7 differences between them of over 0.2 eV (0.61 on average) were 25% off, and 100% had the right sign. So rev-vdW-DF2 missed our pass mark (0.2 eV and 25%, with differences under 50% off and 85% right in sign). Trends between faces are barely tested. No measured case had a halogen, a precursor or a large ligand, or was on Mo or a compound.", "In all 26 whole reactions that were checked against tabulated enthalpies (of metal halides, carbonyls and RuO₄), all four methods put the way from the gaseous precursor to the film too far uphill, by a mean 1.6 to 1.9 eV a molecule (47% to 57% of the mean size). Their spread doesn't show this error, and how it's shared among the steps is unknown.", "That check is of clean faces. Among spectators only two values were checked, water's binding among O on Ru and CO's barrier to burning among O on Rh (with 0.44 of a layer, against the measured 0.5), and the mean absolute error was 0.18 eV (20% of the mean size) in rev-vdW-DF2, 0.33 (37%) in r²SCAN+rVV10, 0.18 (21%) in optB88-vdW and 0.27 (30%) in RPBE. These are too few for a pass.", "A lower arrangement may exist. A fragment that is no step's reactant has seldom had such a start.", "Of 161 random states and tops on covered faces, a search twice as long from another seed found one lower by over 0.1 eV for 29 (18%), by 1.12 eV at most, and only a higher one for 25. It found one for 1 of the 2 that had none.", "In 14 random cases with no spin in the narrower cells, VASP's r²SCAN+rVV10 gave the saddles' heights over their two ends within 0.008 eV of this program's on average (1.0% of their mean size), and 0.04 eV at worst."], "search": "The learned potential PET-MAD relaxed 112 starts, and then 96 changes to the lowest. Another learned potential relaxed the lowest again, with more starts. DFT relaxed 3 of the proposed structures.", "reaction": "Ni(solid) + 3 CH4(g) + 3 H2O(g) → Ni(CO)3* + 9 H2(g)", "its_energy_eV": {"covered": {"rev-vdW-DF2": 5.31, "r²SCAN+rVV10": 6.11, "optB88-vdW": 4.92, "RPBE": 5.94, "range": "1.19 eV, 21% of their mean size (1.19 eV without RPBE)", "signs": "agree"}, "clean": {"rev-vdW-DF2": 5.14, "r²SCAN+rVV10": 5.91, "optB88-vdW": 4.81, "RPBE": 5.95}}, "rise_from_the_clean_face_eV": {"rev-vdW-DF2": 0.17, "r²SCAN+rVV10": 0.2, "optB88-vdW": 0.11, "RPBE": -0.01, "range": "0.21 eV, 171% of their mean size (0.09 eV without RPBE)", "signs": "too near zero to tell"}, "in_rev-vdW-DF2": {"bonded": "Ni to 1 Si", "bonded_on_the_clean_face": "Ni to 1 Ni and 3 Si", "bonds_to_the_slab_Å": {"Ni1–Si(l)": [2.28]}, "own_bonds_Å": {"Ni1–C2": 1.79, "C2–O3": 1.15, "Ni1–C4": 1.79, "C4–O5": 1.15, "Ni1–C6": 1.79, "C6–O7": 1.15}, "bader_charge_e": -0.29, "bader_charges_e": {"Ni1": 0.34, "C2": 0.92, "O3": -1.13, "C4": 0.92, "O5": -1.13, "C6": 0.92, "O7": -1.13}, "work_function_eV": {"the_layer_alone": 4.77, "with_it": 5.09}, "wavenumbers_cm-1": "29 31 32 59 60 67 72 74 160 290 345 348 426 456 466 467 493 493 1991 1991 2030", "structure_Å": "Ni1 0.00 0.00 5.03; C2 0.00 -1.74 5.49; O3 -0.01 -2.83 5.83; C4 -1.50 0.87 5.48; O5 -2.46 1.42 5.80; C6 1.50 0.87 5.49; O7 2.46 1.42 5.82; Si(l) -0.07 0.04 2.75"}, "notes": ["Ni(CO)3* is bound differently on the clean face (Ni to 1 Ni and 3 Si), so the two faces' values are of unlike states."], "run_times": ["a search for a fragment's layers with the learned potential PET-MAD (129 atoms): 3,088 s on 16 vCPUs (AMD EPYC).", "anneals by molecular dynamics, and relaxations with a learned potential, and not DFT (126 atoms): 99 s on one shared H100.", "relaxations with a learned potential, and not DFT, 2 runs (126 to 133 atoms): 1 to 48 s each on one shared H100.", "rev-vdW-DF2 relaxation of a slab in our DFT code, 4 runs (126 to 133 atoms): 89 to 935 s each on 16 vCPUs (AMD EPYC, Intel Xeon).", "rev-vdW-DF2 single point on a slab in our DFT code, with a search for lower electronic states, 4 runs (126 to 133 atoms): 62 to 670 s each on 16 vCPUs (AMD EPYC, Intel Xeon).", "a search for a fragment's poses with the learned potential PET-MAD (133 atoms): 1,937 s on 16 vCPUs (AMD EPYC).", "r²SCAN+rVV10 single point on a slab in our DFT code, with a search for lower electronic states, 2 runs (126 to 133 atoms): 255 to 443 s each on 16 vCPUs (AMD EPYC, Intel Xeon).", "optB88-vdW single point on a slab in our DFT code, with a search for lower electronic states, 2 runs (126 to 133 atoms): 143 to 238 s each on 16 vCPUs (Intel Xeon).", "RPBE single point on a slab in our DFT code, with a search for lower electronic states, 2 runs (126 to 133 atoms): 53 to 204 s each on 16 vCPUs (AMD EPYC, Intel Xeon).", "rev-vdW-DF2 force constants of an adsorbate by finite differences in our DFT code, 2 runs (133 atoms): 763 to 1,657 s each on 16 vCPUs (Intel Xeon)."]}